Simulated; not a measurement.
{"subject": "A step of wet etching: the Ge–O bond of Ge(OH)₃–OSiH₃, attacked in water by F⁻, with no further water molecules", "context": "The cluster is a free molecule that stands for one site of SiGe's oxide, with no lattice to hold it. The etchant is met in ammonium fluoride and buffered HF. Clusters and etchants are crossed systematically, so this needn't be a workable etch, and one step's rate isn't a film's etch rate.", "cluster_smiles": "[OH][Ge:1]([OH])([OH])[O:2][SiH3]", "etchant_smiles": "[F-:3]", "numbered_atoms": "1 is the centre, 2 leaves it, and 3 or an atom like it attacks. Protons on N, O, S and halogens are free to move, so the names are of the starting forms.", "total_charge": -1, "method": {"search": "A learned potential (OrbMol-v2), with a correction for the solvent that we fitted to DFT, searched at random for the complexes, intermediates and saddles, with protons passing directly or by way of the other molecules. It kept only paths on which the named etchant breaks the named bond, though a water may bind the centre too, and which leave the cluster's other bonds whole. So an attack by another of the molecules, on another bond or on a capping group may be faster. Most of that search ran on a quicker network that we taught to copy the potential, which then refined the lowest. All structures are closed shells, so no path by way of radicals, or of the solid's own electrons and holes, was searched.", "structures_and_vibrations": "B3LYP-D4 in PySCF, in a C-PCM continuum of water with SMD's radii (but at least 2 Å for metals), then converged the lowest candidates, followed each saddle downhill to both its ends by relaxations in short steps, and gave the vibrations, by differences of its forces. Its basis is def2-SVP on H to F, and def2-TZVP on heavier atoms without the main groups' f functions, with diffuse functions on N, chalcogens and halogens. Every structure, vibration and energy here is from DFT or beyond. ", "energies": "Final energies are single points by PySCF, in the def2-TZVPD basis with density fitting, in SMD's continuum of water at 25 °C, with SMD18's radii for Br and I and at least 2 Å for each metal. Elements past Kr have def2's scalar-relativistic core potentials, and there is no other relativity, no spin–orbit coupling and no counterpoise correction. The second continuum is C-PCM, with 1.2 times the van der Waals radii (1.32 Å for H, and at least 2.4 Å for metals) and no surface tensions. The values in a vacuum are on the same structures. There most ions with two or more negative charges don't bind their last electrons, which only the basis holds in. CCSD(T) is a composite estimate of its basis limit in a vacuum, with ωB97M-V's solvation energy added: Hartree–Fock in quadruple zeta, MP2's correlation extrapolated from triple and quadruple zeta (both by PySCF), and Psi4's DLPNO-CCSD(T) less its local MP2 in triple zeta, with its normal cut-offs, but for a tight one on pairs and looser ones on triples. The bases are jun-cc-pV(n+d)Z for H, B to F and Al to Cl, cc-pwCVnZ for the d block, and aug-cc-pwCVnZ less its highest diffuse shell for the heavier p block, with core potentials from Cu on. The d block's outer cores and the heavier p block's d shells are correlated, and other cores are frozen. On 14 small reactions of ours, the local approximation was 0.014 eV (0.6% of their mean size) from canonical CCSD(T) on average, and at most 0.04 eV (3%), and bound every complex a little too weakly.", "charges_and_bond_orders": "Charges, Wiberg's bond orders (both in intrinsic atomic orbitals) and frontier levels are ωB97M-V's in SMD. Atoms are numbered by their lines in that point's own structure, and angles are in degrees.", "free_energies": "A free energy adds to each method's energy the zero-point and thermal terms of a rigid rotor and harmonic oscillator, with Grimme's free-rotor entropy for soft modes, at 1 mol/L. Each state is the lowest arrangement that was found for it, with no symmetry number or entropy of conformers, so values are for one bond. Changes of conformer and of hydrogen bonds, the moves of protons away from an intermediate's centre or within the reactants' and products' complexes, and a metal's uptake of water are all taken to be fast.", "barriers_and_rates": "The barrier is the largest rise in free energy along the path, from the separate reactants, their complex, or any intermediate that is reached before that rise's top. B3LYP-D4, with estimated thermal terms, judges which minima off the path are so reached. But where such a minimum seemed deep enough to raise the barrier, and its way in lay within about 30 kJ/mol of that top, ωB97M-V at 25 °C settles it for all methods. Every method's barrier is along the path that is lowest by ωB97M-V, which needn't be its own lowest. Rates are Eyring's, with no tunnelling or recrossing. The continuum is that of pure water at 25 °C at every temperature, which is a rough stand-in for a hot or concentrated bath, and its own entropy is counted in the energy. Bringing molecules together costs a gas's entropy here, so a barrier from the separate reactants probably grows too fast with temperature, by roughly 15 kJ/mol in 100 K, and these rates give no reliable activation energy."}, "known_errors": "These calculations missed their check against measurements, in every method. On 31 measured rates of molecules in water, ωB97M-V's barriers are 13 kJ/mol (17%) off on average, which is over a hundredfold in rate. It orders 49 of 53 clearly different pairs of molecules' rates rightly, but its differences are about as far off as the measured ones are large. Against 19 etch rates of Si, Ge and their compounds, each taken as one site's barrier, it's 27 kJ/mol (30%) off, and orders only 16 of 21 clear pairs rightly, so it doesn't predict selectivities. Its 22 activation energies are 30 kJ/mol (51%) too low on average. No molecule tested an oxidation, fluoride's attack on Si, or any bond of Si or Ge but Si–O, and nothing tested HfO₂, ZrO₂, a low-k film or any III–V compound but AlN. The continuum alone hydrates a small ion too weakly, so with few waters the separate reactants lie too high, by tens of kJ/mol where there are none, and the levels above them are too low. The barrier can still be much higher, with so little water to carry a proton or hydrate the group that leaves. In our own tests, three new searches in place of the one, with an earlier and less thorough way of following them up, moved 102 barriers by 4 kJ/mol (6%) on average, 13 of them by over 10, and by at most 26. Converging and vibrating the structures again in a triple-zeta basis on every atom moved 21 smaller cases' barriers by 1.2 kJ/mol (1.4%) on average, and by at most 4. The forces leave out the grid's response. Adding it, on a finer grid, moved 34 structures' free energies by 0.3 kJ/mol on average (0.4% of a typical barrier), and by at most 3.", "separate_reactants": {"about": "The zero of every level is the cluster alone at 1 mol/L, and the etchant together with its waters at 1 mol/L, each in the continuum.", "cluster": {"centre": "Ge2", "centre's_charge": 1.8, "centre's_neighbours": [{"atoms": "Ge2–O5", "group": "O(Si), which leaves", "length_ang": 1.762, "bond_order": 0.74, "charge": -0.98, "hydrogen_bonds_accepted": 0}, {"atoms": "Ge2–O1", "group": "OH", "length_ang": 1.772, "bond_order": 0.78, "charge": -0.86, "hydrogen_bonds_accepted": 0, "angle_from_the_leaving_atom": 102}, {"atoms": "Ge2–O3", "group": "OH", "length_ang": 1.771, "bond_order": 0.78, "charge": -0.87, "hydrogen_bonds_accepted": 0, "angle_from_the_leaving_atom": 113}, {"atoms": "Ge2–O4", "group": "OH", "length_ang": 1.771, "bond_order": 0.78, "charge": -0.87, "hydrogen_bonds_accepted": 0, "angle_from_the_leaving_atom": 112}], "highest_filled_eV": -11.138, "lowest_empty_eV": 0.47, "imaginary_modes_counted_as_real_per_cm": ["2i"]}, "etchant_with_its_waters": {"molecules": "F⁻", "highest_filled_eV": -10.196}}, "mechanism": "associative: the centre takes a new group, and the bond breaks afterwards", "lowest_path_found": [{"point": "the reactants' complex", "molecules": "GeSiH₆O₄ + F⁻", "free_energy_at_25_C_kJ_per_mol": {"ωB97M-V": -36.6, "PBE0-D3(BJ)": -40.9, "r²SCAN-D4": -49.0, "LC-ωPBE-D3(BJ)": -32.9, "CCSD(T)": -39.2, "ωB97M-V in C-PCM": -40.7}, "energy_without_thermal_terms_by_ωB97M-V_kJ_per_mol": -69.2, "centre": "Ge2", "centre's_charge": 1.78, "centre's_neighbours": [{"atoms": "Ge2–O5", "group": "O(Si), which leaves", "length_ang": 1.771, "bond_order": 0.72, "charge": -0.98, "hydrogen_bonds_accepted": 0}, {"atoms": "Ge2–O1", "group": "OH", "length_ang": 1.776, "bond_order": 0.77, "charge": -0.87, "hydrogen_bonds_accepted": 0, "angle_from_the_leaving_atom": 101}, {"atoms": "Ge2–O3", "group": "OH", "length_ang": 1.772, "bond_order": 0.8, "charge": -0.92, "hydrogen_bonds_accepted": 0, "angle_from_the_leaving_atom": 111}, {"atoms": "Ge2–O4", "group": "OH", "length_ang": 1.773, "bond_order": 0.79, "charge": -0.92, "hydrogen_bonds_accepted": 0, "angle_from_the_leaving_atom": 111}]}, {"point": "saddle 1", "what": "Between the two ends of its descents, Ge2–F7 forms.", "unstable_mode_per_cm": "84i", "that_mode_mostly_changes": ["Ge2–F7"], "free_energy_at_25_C_kJ_per_mol": {"ωB97M-V": -30.0, "PBE0-D3(BJ)": -27.7, "r²SCAN-D4": -39.3, "LC-ωPBE-D3(BJ)": -22.5, "CCSD(T)": -28.8, "ωB97M-V in C-PCM": -34.2}, "energy_without_thermal_terms_by_ωB97M-V_kJ_per_mol": -66.3, "centre": "Ge2", "centre's_charge": 1.77, "centre's_neighbours": [{"atoms": "Ge2–O5", "group": "O(Si), which leaves", "length_ang": 1.772, "bond_order": 0.72, "charge": -0.98, "hydrogen_bonds_accepted": 0}, {"atoms": "Ge2–O1", "group": "OH", "length_ang": 1.777, "bond_order": 0.77, "charge": -0.87, "hydrogen_bonds_accepted": 0, "angle_from_the_leaving_atom": 102}, {"atoms": "Ge2–O3", "group": "OH", "length_ang": 1.779, "bond_order": 0.76, "charge": -0.9, "hydrogen_bonds_accepted": 0, "angle_from_the_leaving_atom": 112}, {"atoms": "Ge2–O4", "group": "OH", "length_ang": 1.78, "bond_order": 0.76, "charge": -0.9, "hydrogen_bonds_accepted": 0, "angle_from_the_leaving_atom": 112}, {"atoms": "Ge2–F7", "group": "F", "length_ang": 2.68, "bond_order": 0.07, "charge": -0.79, "hydrogen_bonds_accepted": 2, "angle_from_the_leaving_atom": 87}]}, {"point": "intermediate 1", "what": "an adduct", "molecules": "GeSiH₆O₄F⁻", "free_energy_at_25_C_kJ_per_mol": {"ωB97M-V": -77.1, "PBE0-D3(BJ)": -71.2, "r²SCAN-D4": -87.6, "LC-ωPBE-D3(BJ)": -66.2, "CCSD(T)": -69.8, "ωB97M-V in C-PCM": -79.0}, "energy_without_thermal_terms_by_ωB97M-V_kJ_per_mol": -115.3, "centre": "Ge2", "centre's_charge": 1.75, "centre's_neighbours": [{"atoms": "Ge2–O5", "group": "O(Si), which leaves", "length_ang": 1.852, "bond_order": 0.58, "charge": -1.02, "hydrogen_bonds_accepted": 0}, {"atoms": "Ge2–O1", "group": "OH", "length_ang": 1.811, "bond_order": 0.7, "charge": -0.89, "hydrogen_bonds_accepted": 0, "angle_from_the_leaving_atom": 92}, {"atoms": "Ge2–O3", "group": "OH", "length_ang": 1.809, "bond_order": 0.71, "charge": -0.9, "hydrogen_bonds_accepted": 0, "angle_from_the_leaving_atom": 92}, {"atoms": "Ge2–O4", "group": "OH", "length_ang": 1.808, "bond_order": 0.71, "charge": -0.9, "hydrogen_bonds_accepted": 0, "angle_from_the_leaving_atom": 91}, {"atoms": "Ge2–F7", "group": "F", "length_ang": 1.912, "bond_order": 0.44, "charge": -0.67, "hydrogen_bonds_accepted": 0, "angle_from_the_leaving_atom": 179}]}, {"point": "saddle 2", "what": "Between the two ends of its descents, Ge2–O5 breaks.", "unstable_mode_per_cm": "78i", "that_mode_mostly_changes": ["Ge2–O5"], "free_energy_at_25_C_kJ_per_mol": {"ωB97M-V": -4.6, "PBE0-D3(BJ)": -6.9, "r²SCAN-D4": -19.8, "LC-ωPBE-D3(BJ)": 5.6, "CCSD(T)": -6.4, "ωB97M-V in C-PCM": -7.9}, "energy_without_thermal_terms_by_ωB97M-V_kJ_per_mol": -38.5, "centre": "Ge2", "centre's_charge": 1.82, "centre's_neighbours": [{"atoms": "Ge2–O5", "group": "O(Si), which leaves", "length_ang": 2.772, "bond_order": 0.07, "charge": -1.12, "hydrogen_bonds_accepted": 2}, {"atoms": "Ge2–O1", "group": "OH", "length_ang": 1.773, "bond_order": 0.77, "charge": -0.87, "hydrogen_bonds_accepted": 0, "angle_from_the_leaving_atom": 96}, {"atoms": "Ge2–O3", "group": "OH", "length_ang": 1.767, "bond_order": 0.79, "charge": -0.89, "hydrogen_bonds_accepted": 0, "angle_from_the_leaving_atom": 66}, {"atoms": "Ge2–O4", "group": "OH", "length_ang": 1.764, "bond_order": 0.8, "charge": -0.89, "hydrogen_bonds_accepted": 0, "angle_from_the_leaving_atom": 67}, {"atoms": "Ge2–F7", "group": "F", "length_ang": 1.768, "bond_order": 0.61, "charge": -0.58, "hydrogen_bonds_accepted": 0, "angle_from_the_leaving_atom": 158}]}, {"point": "the products' complex", "molecules": "GeH₂O₃F⁻ + SiH₄O", "free_energy_at_25_C_kJ_per_mol": {"ωB97M-V": -21.1, "PBE0-D3(BJ)": -26.3, "r²SCAN-D4": -36.0, "LC-ωPBE-D3(BJ)": -13.5, "CCSD(T)": -27.6, "ωB97M-V in C-PCM": -14.7}, "energy_without_thermal_terms_by_ωB97M-V_kJ_per_mol": -50.1, "centre": "Ge2", "centre's_charge": 1.76, "centre's_neighbours": [{"atoms": "Ge2–O5", "group": "OH(Si), which leaves", "length_ang": 3.674, "bond_order": 0, "charge": -0.97, "hydrogen_bonds_accepted": 0}, {"atoms": "Ge2–O1", "group": "OH", "length_ang": 1.787, "bond_order": 0.74, "charge": -0.89, "hydrogen_bonds_accepted": 0}, {"atoms": "Ge2–O3", "group": "OH", "length_ang": 1.785, "bond_order": 0.75, "charge": -0.89, "hydrogen_bonds_accepted": 0}, {"atoms": "Ge2–O4", "group": "O", "length_ang": 1.702, "bond_order": 1.09, "charge": -1.06, "hydrogen_bonds_accepted": 1}, {"atoms": "Ge2–F7", "group": "F", "length_ang": 1.795, "bond_order": 0.56, "charge": -0.61, "hydrogen_bonds_accepted": 0}]}], "barrier": {"at_25_C_kJ_per_mol": {"ωB97M-V": 72.5, "PBE0-D3(BJ)": 64.3, "r²SCAN-D4": 67.8, "LC-ωPBE-D3(BJ)": 71.8, "CCSD(T)": 63.4, "ωB97M-V in C-PCM": 71.1}, "range_over_the_methods_kJ_per_mol": 9.1, "that_range_as_percent_of_ωB97M-V's_barrier": 13, "by_ωB97M-V_it_runs": "from intermediate 1 to saddle 2", "its_parts_by_ωB97M-V_kJ_per_mol": {"energy_in_a_vacuum": 53.0, "the_continuum": 23.8, "zero_point_energy": -3.9, "thermal_enthalpy": -1.3, "minus_T_times_entropy": 0.8}, "the_same_rise_by_the_structures'_B3LYP-D4_kJ_per_mol": 66.8}, "rates": [{"celsius": 25, "barrier_by_ωB97M-V_kJ_per_mol": 72.5, "log10_of_the_rate_per_second_with_1_mol_per_L_of_etchant": {"ωB97M-V": 0.1, "PBE0-D3(BJ)": 1.5, "r²SCAN-D4": 0.9, "LC-ωPBE-D3(BJ)": 0.2, "CCSD(T)": 1.7, "ωB97M-V in C-PCM": 0.3}, "log10_of_the_dilute_rate_constant_from_the_separate_reactants_by_ωB97M-V_L_per_mol_s": "so high that the reactants' meeting would limit it"}, {"celsius": 80, "barrier_by_ωB97M-V_kJ_per_mol": 72.8, "log10_of_the_rate_per_second_with_1_mol_per_L_of_etchant": {"ωB97M-V": 2.1, "PBE0-D3(BJ)": 3.3, "r²SCAN-D4": 2.8, "LC-ωPBE-D3(BJ)": 2.2, "CCSD(T)": 3.4, "ωB97M-V in C-PCM": 2.3}}], "net_reaction": {"about": "That bond's reaction with the neutral reagent, between separate molecules in the continuum with no explicit water, each at 1 mol/L but for water, which is pure. Against eight measured equilibria, ωB97M-V's net reactions are 28 kJ/mol (109%) too favourable for the four in which HF replaces a borate's OH, and 6 (47%) off on average for the rest. Against the NBS tables (Wagman et al., J. Phys. Chem. Ref. Data 11, Suppl. 2, 1982), ωB97M-V in SMD hydrates a lone HF 14 kJ/mol (43%) too weakly, and a water 4 kJ/mol (16%) too strongly, which by itself makes the side with HF too high.", "smiles": "F + [OH][Ge]([OH])([OH])[O][SiH3] >> O[SiH3] + [OH][Ge]([OH])([OH])[F]", "free_energy_at_25_C_kJ_per_mol": {"ωB97M-V": -21.6, "PBE0-D3(BJ)": -20.3, "r²SCAN-D4": -24.2, "LC-ωPBE-D3(BJ)": -19.8, "CCSD(T)": -17.1, "ωB97M-V in C-PCM": -17.2}, "energy_without_thermal_terms_by_ωB97M-V_kJ_per_mol": -16.5}, "starts_in_the_search": 11487, "series": ["Ge–OSiH₃, with OH or F on the centre, in which what changes is the number of F groups on the centre", "Ge(OH)₃–OSiH₃ with each etchant"], "structures_ang": {"the separate cluster": ["O 1.865 -1.162 -1.121", "Ge 0.266 -0.451 -0.840", "O -0.191 0.815 -1.991", "O -1.086 -1.580 -1.021", "O 0.420 0.152 0.808", "Si -0.483 0.978 1.921", "H 1.944 -1.561 -2.004", "H 0.478 1.516 -2.065", "H -0.996 -2.368 -0.460", "H -0.630 2.396 1.510", "H 0.240 0.899 3.210", "H -1.827 0.366 2.054"], "the reactants' complex": ["O 0.850 -2.109 -1.193", "Ge 0.571 -0.673 -0.185", "O 1.233 -0.843 1.449", "O 1.235 0.825 -0.861", "O -1.199 -0.624 -0.164", "Si -2.367 0.542 -0.144", "F 2.489 1.372 1.291", "H 1.791 -2.340 -1.253", "H 1.789 -0.005 1.579", "H 1.793 1.212 -0.108", "H -2.413 1.256 -1.444", "H -2.113 1.526 0.938", "H -3.660 -0.139 0.094"], "saddle 1": ["O -0.093 2.636 -0.760", "Ge -0.445 1.000 -0.163", "O -0.833 1.089 1.571", "O -1.759 0.304 -1.141", "O 1.097 0.175 -0.450", "Si 1.661 -1.346 -0.131", "F -1.328 -1.331 0.819", "H -0.860 3.227 -0.687", "H -1.125 0.155 1.732", "H -1.935 -0.528 -0.633", "H 1.625 -1.655 1.318", "H 3.075 -1.347 -0.581", "H 0.921 -2.379 -0.893"], "intermediate 1": ["O -0.770 0.756 1.220", "Ge -0.783 -0.349 -0.215", "O -0.874 0.348 -1.882", "O -0.846 -2.142 0.002", "O 1.067 -0.399 -0.281", "Si 2.238 0.549 0.336", "F -2.694 -0.323 -0.150", "H -1.683 0.968 1.469", "H -1.806 0.466 -2.123", "H -1.774 -2.419 0.049", "H 3.533 0.154 -0.282", "H 2.376 0.399 1.811", "H 2.015 1.992 0.046"], "saddle 2": ["O -0.135 1.850 1.002", "Ge 0.263 0.253 1.661", "O 1.754 -0.463 1.036", "O -1.176 -0.767 1.659", "O -0.087 -1.153 -0.702", "Si -0.443 -0.364 -2.055", "F 0.603 0.526 3.375", "H 0.657 2.352 0.746", "H 1.400 -0.877 0.198", "H -1.116 -1.140 0.733", "H 0.571 0.682 -2.409", "H -0.536 -1.257 -3.256", "H -1.756 0.357 -1.988"], "the products' complex": ["O -2.094 0.127 -0.379", "Ge -0.810 1.031 -1.233", "O -1.638 1.357 -2.780", "O 0.773 0.405 -1.271", "O 1.871 -0.194 0.961", "Si 1.182 -1.426 1.801", "F -0.820 2.625 -0.406", "H -1.774 -0.254 0.455", "H -1.028 1.703 -3.451", "H 1.431 0.061 0.067", "H 1.425 -2.749 1.162", "H 1.775 -1.439 3.161", "H -0.293 -1.246 1.913"]}, "run_times": ["search by a learned potential (OrbMol-v2) plus a model of solvation, 2 runs (12 to 13 atoms): 72 to 948 s each on 16 vCPUs (AMD EPYC).", "convergence of saddles, with the descents to their ends, by B3LYP-D4 in C-PCM water, in PySCF, 2 runs (13 atoms): 255 to 350 s each on 4 vCPUs (AMD EPYC).", "relaxation of the lowest candidates by B3LYP-D4 in C-PCM water, in PySCF, 8 runs (1 to 13 atoms): 10 to 307 s each on 4 vCPUs (AMD EPYC, Intel Xeon).", "vibrations by B3LYP-D4 in C-PCM water, in PySCF, 5 runs (13 atoms): 96 to 189 s each on 16 vCPUs (AMD EPYC, Intel Xeon).", "vibrations by B3LYP-D4 in C-PCM water, in PySCF, 4 runs (2 to 12 atoms): 7 to 275 s each on 4 vCPUs (AMD EPYC).", "search by a learned potential (OrbMol-v2) plus a model of solvation, 3 runs (2 to 8 atoms): 11 to 182 s each on 4 vCPUs (AMD EPYC).", "def2-TZVPD single points in PySCF, in four functionals in SMD water, and in ωB97M-V also in C-PCM and a vacuum, 10 runs (1 to 13 atoms): 8 to 268 s each on 4 vCPUs (AMD EPYC, Intel Xeon)."]}